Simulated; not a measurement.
{"property": "hyperfine couplings of a paramagnetic defect, as ESR and ENDOR would see them", "host": "4H-SiC", "formula": "SiC", "defect": "C on a site of Si next to N on a site of C", "symbol": "C_Si–N_C", "charge": 0, "spin_S": "1/2", "lies_on": "the hexagonal site of C and the quasi-cubic site of Si", "method": "Every coupling is calculated by DFT, and not measured, in the plane-wave PAW program VASP 6.6.1 (a patched build), with the tensors as in Szász, Hornos, Marsman and Gali (Phys. Rev. B 88, 075202). Each is under its method's name: the screened hybrid HSE06; DD-PBE0, an unscreened hybrid with a share of 1/ε∞ = 0.151 of exact exchange (with ε∞ from r²SCAN in our DFT code); the meta-GGA r²SCAN; or the GGA PBEsol. With less exact exchange a trapped carrier tends to spread further. The cell has 160 sites, on r²SCAN's lattice from our DFT code, with the Γ point alone, a cutoff of 400 eV and the PAW files C, N and Si_GW. The starting structure and the spin came from an earlier search over sites, shapes and spins, in r²SCAN and HSE06 in our DFT code. HSE06 relaxed it at that spin, aiming at forces under 0.05 eV/Å. Each method was then made self-consistent at that one structure and spin, from HSE06's orbitals. To show the one k-point's error, which is probably smaller in the hybrids, PBEsol was also run on a 2×2×2 Monkhorst–Pack mesh. The contact term includes VASP's perturbative term for the core's polarisation at C and N, which VASP finds with a GGA's potential in every method. It leaves out the frozen core's polarisation at Si. The calculation is scalar-relativistic, with no spin–orbit coupling, and so has no g shift and no orbital term. It has no vibrations either. Nuclear spins, moments and abundances are from EasySpin's table, after Stone (IAEA INDC(NDS)-0658 and 0650).", "lab_check": "For nuclei other than transition-metal guests' own, the method passed its check against 73 measured couplings of 45 centres: HSE06's median error in a coupling's size was 7%, with 65 within 30%. DD-PBE0's was 7%, r²SCAN's 10% and PBEsol's 19%. HSE06's median error in 16 measured quadrupole couplings' sizes was 8%, and 58 of 71 centres had the point group of their source's model. Signs weren't checked, and many of the measured values were read from abstracts or from others' tables. Another 8 measured centres have no finished calculation.", "known_error": "In tests in HSE06 on a few centres, the largest coupling of the atom with the most spin changed by up to 7% in a cell twice as large (5 centres, in SiC, AlN, Si₃N₄ and HfO₂), by up to 3% with a higher cutoff and finer grids (9 centres), and by under 1% when relaxed further (10). In the first two of those tests, weaker couplings changed by up to 11% and 6%. All of those were at the Γ point. For five more centres in smaller cells of InGaZnO₄, In₂O₃ and ZnO, three of them at a mean-value point, the higher cutoff and finer grids changed none by over 4%. In narrower gaps the spin reaches further, and the errors are larger: for Se⁺ in Si, in PBEsol, 512 sites on a mesh changed the nearest Si's coupling by about 20%, and a weaker one by over a factor of two. Each PAW file was tested on a few small radicals or free ions, against all-electron X2C in PySCF in the same functional, with the coupling's operator by our own code. Each isotope below has VASP's error in a for the worst test with s-like spin, and for the worst with pure p or d spin, whose a comes from polarisation alone, where there was such a test. Those errors are percentages of the all-electron HSE06 value, and a positive one lies on the side away from zero. With p or d spin, much of r²SCAN's and PBEsol's difference from HSE06 in a is this error in the core's treatment, so b and the atoms' spins compare the functionals more fairly. The field gradients weren't tested in that way. Quadrupole couplings of B, Zn, Ga, Ge and In may be somewhat off. Searching 61 defects again, with three times the random moves, found a lower state at 7 of their 183 stable charges (4%).", "definitions": "Couplings are for H = S·A·I, with the state's whole spin S, and include the sign of the isotope's magnetic moment. The isotropic part a is the contact term. The axial part b is half of the dipolar principal value of largest size, so an axial tensor has a + 2b along its axis and a − b across it. At g = 2, 28.0 MHz splits a line by 1 mT. Vzz is the electric field gradient's principal value of largest size, and η is |Vxx − Vyy|/|Vzz|. In the methods other than HSE06, b and Vzz are from the principal values whose axes lie nearest to HSE06's. An atom's spin is the net spin, in electrons, of all the space that is nearer to it than to any other atom, so a vacancy's is shared among its neighbours. The parts by angular momentum are those within its PAW sphere, which misses much of a diffuse orbital and can take in some of a neighbour's. Places are in Å from the defect's middle. They and the axes are in the Cartesian frame of the primitive cell below. A small v is a vacancy.", "structure_in_HSE06": {"in_words": "One C lies 0.54 Å from a 4-fold site of Si, with 3 C at 1.57 Å. One N lies 0.33 Å from a 4-fold site of C, with 3 Si at 1.77 Å. Those two atoms are 2.76 Å apart.", "atoms_as_element_x_y_z_spin": ["C -1.13 -0.65 0.47 0.59", "N 1.13 0.65 -0.47 0.02", "C -0.76 -0.44 1.97 0.01", "C -2.11 0.34 -0.24 0.02", "C -0.76 -2.00 -0.24 0.02", "Si 2.41 -0.34 0.23 0.00", "Si 0.91 2.26 0.23 0.00", "Si 0.91 0.53 -2.22 0.00"]}, "spin_on_all_atoms_by_element": {"HSE06": {"C": 0.74, "N": 0.02, "Si": 0.24}, "DD-PBE0": {"C": 0.72, "N": 0.02, "Si": 0.25}, "r²SCAN": {"C": 0.73, "N": 0.02, "Si": 0.24}, "PBEsol": {"C": 0.69, "N": 0.02, "Si": 0.29}, "PBEsol on the mesh": {"C": 0.7, "N": 0.02, "Si": 0.28}}, "isotopes": {"¹³C": {"I": "1/2", "γ/2π_MHz/T": 10.708, "natural_abundance_percent": 1.07, "tests_on_radicals": {"with s-like spin": {"all_electron_a_in_HSE06_MHz": 288, "VASP's_error_percent": {"HSE06": 1, "r²SCAN": 9, "PBEsol": 5}}, "with pure p spin": {"all_electron_a_in_HSE06_MHz": 83.2, "VASP's_error_percent": {"HSE06": 5, "r²SCAN": 40, "PBEsol": 19}}, "VASP's_error_in_b_in_HSE06_percent": 3}}, "¹⁴N": {"I": "1", "γ/2π_MHz/T": 3.078, "Q_barn": 0.02044, "natural_abundance_percent": 99.632, "tests_on_radicals": {"with s-like spin": {"all_electron_a_in_HSE06_MHz": 127, "VASP's_error_percent": {"HSE06": 2, "r²SCAN": 13, "PBEsol": 5}}, "with pure p spin": {"all_electron_a_in_HSE06_MHz": 26.2, "VASP's_error_percent": {"HSE06": 6, "r²SCAN": 67, "PBEsol": 22}}, "VASP's_error_in_b_in_HSE06_percent": 3}}, "²⁹Si": {"I": "1/2", "γ/2π_MHz/T": -8.465, "natural_abundance_percent": 4.6832, "tests_on_radicals": {"with s-like spin": {"all_electron_a_in_HSE06_MHz": -416, "VASP's_error_percent": {"HSE06": 1, "r²SCAN": -5, "PBEsol": 2}}, "with pure p spin": {"all_electron_a_in_HSE06_MHz": -145, "VASP's_error_percent": {"HSE06": 3, "r²SCAN": -15, "PBEsol": 8}}, "VASP's_error_in_b_in_HSE06_percent": -1}}}, "about_the_shells": "No symmetry was imposed on the runs. The approximate point group has those of the crystal's operations that keep the nearby atoms within 0.07 Å (0.2 Å in a flexible network, if its bonds match), and the main spins and their couplings within 15%, in HSE06 or on a mesh if one was run. Spins and tensors are averaged over it, since the supercell and its k-point often have less symmetry than the defect. Where they split like nuclei by more than that, the group found is too low. A shell is the nuclei of one element that lie about as far from the defect's middle and whose principal values match within about 5% of the largest, by symmetry or by chance. Its values are their mean, and its place, neighbours and axis are those of one of them. Only the defect's own atoms, those with the most spin and the most strongly coupled are given, and none that lies nearly as close to the defect's image in the next cell. The values are for one frozen structure, whose spin can be gathered on fewer atoms than ESR finds. A real centre that hops or tunnels between like distortions shows their average, and one on another of the host's sites may differ.", "approximate_point_group": "Cs", "shells": [{"nucleus": "¹³C", "count": 1, "role": "the defect's own and the one with the most spin in HSE06", "place_Å": "-1.13 -0.65 0.47", "neighbours": "3 C at 1.57 Å", "spin_on_each_atom": {"HSE06": 0.586, "DD-PBE0": 0.556, "r²SCAN": 0.596, "PBEsol": 0.472, "PBEsol on the mesh": 0.486}, "spin_in_its_sphere_in_HSE06": {"s": 0.027, "p": 0.339}, "isotropic_a_MHz": {"HSE06": 109, "DD-PBE0": 94.1, "r²SCAN": 165, "PBEsol": 65.3, "PBEsol on the mesh": 68.6}, "core's_part_of_a_in_HSE06_MHz": -75.4, "axial_b_MHz": {"HSE06": 62.2, "DD-PBE0": 59.7, "r²SCAN": 66.0, "PBEsol": 50.5, "PBEsol on the mesh": 52.2}, "principal_values_in_HSE06_MHz": [233, 46.8, 46.8], "axis_of_b_in_HSE06": "0.82 0.47 -0.33"}, {"nucleus": "¹⁴N", "count": 1, "role": "the defect's own", "place_Å": "1.13 0.65 -0.47", "from_the_nearest_atom_with_the_most_spin_Å": 2.76, "neighbours": "3 Si at 1.77 Å", "spin_on_each_atom": {"HSE06": 0.022, "DD-PBE0": 0.022, "r²SCAN": 0.022, "PBEsol": 0.023, "PBEsol on the mesh": 0.022}, "spin_in_its_sphere_in_HSE06": {"s": 0.003, "p": 0.012}, "isotropic_a_MHz": {"HSE06": 8.9, "DD-PBE0": 8.87, "r²SCAN": 9.66, "PBEsol": 9.1, "PBEsol on the mesh": 9.25}, "core's_part_of_a_in_HSE06_MHz": -0.78, "axial_b_MHz": {"HSE06": 1.07, "DD-PBE0": 1.06, "r²SCAN": 1.13, "PBEsol": 1.02, "PBEsol on the mesh": 0.96}, "principal_values_in_HSE06_MHz": [11.0, 7.83, 7.83], "axis_of_b_in_HSE06": "0.77 0.44 -0.47", "quadrupole_coupling_eQVzz/h_MHz": {"HSE06": -2.45, "DD-PBE0": -2.41, "r²SCAN": -2.42, "PBEsol": -2.2, "PBEsol on the mesh": -2.25}, "η_in_HSE06": 0.11}, {"nucleus": "²⁹Si", "count": 2, "place_Å": "-2.25 -3.05 0.30", "from_the_nearest_atom_with_the_most_spin_Å": 2.66, "neighbours": "4 C at 1.87 to 1.90 Å", "spin_on_each_atom": {"HSE06": 0.036, "DD-PBE0": 0.037, "r²SCAN": 0.035, "PBEsol": 0.038, "PBEsol on the mesh": 0.038}, "spin_in_its_sphere_in_HSE06": {"s": 0.007, "p": 0.008, "d": 0.007}, "isotropic_a_MHz": {"HSE06": -69.0, "DD-PBE0": -67.9, "r²SCAN": -72.2, "PBEsol": -64.8, "PBEsol on the mesh": -62.3}, "axial_b_MHz": {"HSE06": -3.76, "DD-PBE0": -3.65, "r²SCAN": -3.89, "PBEsol": -3.24, "PBEsol on the mesh": -3.34}, "principal_values_in_HSE06_MHz": [-76.5, -65.9, -64.5], "axis_of_b_in_HSE06": "0.85 0.13 -0.51"}, {"nucleus": "²⁹Si", "count": 1, "place_Å": "-2.25 -1.30 2.79", "from_the_nearest_atom_with_the_most_spin_Å": 2.66, "neighbours": "4 C at 1.88 to 1.91 Å", "spin_on_each_atom": {"HSE06": 0.038, "DD-PBE0": 0.039, "r²SCAN": 0.037, "PBEsol": 0.04, "PBEsol on the mesh": 0.038}, "spin_in_its_sphere_in_HSE06": {"s": 0.006, "p": 0.009, "d": 0.007}, "isotropic_a_MHz": {"HSE06": -58.5, "DD-PBE0": -56.1, "r²SCAN": -61.2, "PBEsol": -48.7, "PBEsol on the mesh": -51.1}, "axial_b_MHz": {"HSE06": -3.86, "DD-PBE0": -3.77, "r²SCAN": -4.04, "PBEsol": -3.45, "PBEsol on the mesh": -3.21}, "principal_values_in_HSE06_MHz": [-66.2, -55.4, -53.8], "axis_of_b_in_HSE06": "0.87 0.50 0.05"}, {"nucleus": "¹³C", "count": 1, "place_Å": "-0.76 -0.44 1.97", "from_the_nearest_atom_with_the_most_spin_Å": 1.57, "neighbours": "1 C at 1.57 Å and 3 Si at 1.91 to 1.93 Å", "spin_on_each_atom": {"HSE06": 0.013, "DD-PBE0": 0.017, "r²SCAN": 0.008, "PBEsol": 0.025, "PBEsol on the mesh": 0.026}, "spin_in_its_sphere_in_HSE06": {"s": -0.004, "p": -0.01}, "isotropic_a_MHz": {"HSE06": -22.1, "DD-PBE0": -19.5, "r²SCAN": -19.5, "PBEsol": -14.4, "PBEsol on the mesh": -13.6}, "core's_part_of_a_in_HSE06_MHz": 1.44, "axial_b_MHz": {"HSE06": 1.41, "DD-PBE0": 1.49, "r²SCAN": 1.18, "PBEsol": 1.76, "PBEsol on the mesh": 1.88}, "principal_values_in_HSE06_MHz": [-24.6, -22.5, -19.3], "axis_of_b_in_HSE06": "0.85 0.49 -0.20"}, {"nucleus": "¹³C", "count": 2, "place_Å": "-0.76 -2.00 -0.24", "from_the_nearest_atom_with_the_most_spin_Å": 1.57, "neighbours": "1 C at 1.57 Å and 3 Si at 1.90 to 1.95 Å", "spin_on_each_atom": {"HSE06": 0.017, "DD-PBE0": 0.021, "r²SCAN": 0.012, "PBEsol": 0.029, "PBEsol on the mesh": 0.028}, "spin_in_its_sphere_in_HSE06": {"s": -0.003, "p": -0.006}, "isotropic_a_MHz": {"HSE06": -20.8, "DD-PBE0": -18.1, "r²SCAN": -17.6, "PBEsol": -12.5, "PBEsol on the mesh": -14.2}, "core's_part_of_a_in_HSE06_MHz": 0.59, "axial_b_MHz": {"HSE06": 2.09, "DD-PBE0": 2.2, "r²SCAN": 1.87, "PBEsol": 2.53, "PBEsol on the mesh": 2.33}, "principal_values_in_HSE06_MHz": [-23.8, -21.9, -16.6], "axis_of_b_in_HSE06": "0.84 0.37 -0.40"}, {"nucleus": "²⁹Si", "count": 2, "place_Å": "0.82 -2.99 0.29", "from_the_nearest_atom_with_the_most_spin_Å": 3.05, "neighbours": "4 C at 1.88 to 1.94 Å", "spin_on_each_atom": {"HSE06": 0.015, "DD-PBE0": 0.016, "r²SCAN": 0.016, "PBEsol": 0.017, "PBEsol on the mesh": 0.017}, "spin_in_its_sphere_in_HSE06": {"s": 0.002, "p": 0.005, "d": 0.002}, "isotropic_a_MHz": {"HSE06": -19.9, "DD-PBE0": -20.0, "r²SCAN": -21.4, "PBEsol": -20.8, "PBEsol on the mesh": -22.1}, "axial_b_MHz": {"HSE06": -1.97, "DD-PBE0": -1.98, "r²SCAN": -2.07, "PBEsol": -1.96, "PBEsol on the mesh": -1.85}, "principal_values_in_HSE06_MHz": [-23.8, -18.3, -17.5], "axis_of_b_in_HSE06": "0.55 -0.51 0.67"}, {"nucleus": "¹³C", "count": 1, "place_Å": "-2.23 -1.29 4.69", "from_the_nearest_atom_with_the_most_spin_Å": 4.41, "neighbours": "4 Si at 1.88 to 1.90 Å", "spin_on_each_atom": {"HSE06": 0.018, "DD-PBE0": 0.018, "r²SCAN": 0.018, "PBEsol": 0.019, "PBEsol on the mesh": 0.019}, "spin_in_its_sphere_in_HSE06": {"s": 0.003, "p": 0.009}, "isotropic_a_MHz": {"HSE06": 17.7, "DD-PBE0": 18.0, "r²SCAN": 18.9, "PBEsol": 19.0, "PBEsol on the mesh": 20.3}, "core's_part_of_a_in_HSE06_MHz": -1.45, "axial_b_MHz": {"HSE06": 1.76, "DD-PBE0": 1.79, "r²SCAN": 1.79, "PBEsol": 1.83, "PBEsol on the mesh": 1.84}, "principal_values_in_HSE06_MHz": [21.2, 16.0, 15.8], "axis_of_b_in_HSE06": "-0.25 -0.14 0.96"}], "agreement_between_methods": {"about": "Each is against HSE06. The overlap is 1 − Σ|s − s′|/Σ(|s| + |s′|) over all atoms, and is 1 where their spins are the same. The counts and the mean are over the shells above that have a principal value of 5 MHz or more in HSE06, and the mean is of the changes' sizes, in the principal value whose axis lies nearest to that of HSE06's largest.", "DD-PBE0": {"overlap_of_the_atoms'_spins": 0.97, "shells_with_the_same_sign_of_a": "8 of 8", "same_strongest_shell": true, "mean_change_in_the_largest_principal_value_percent": 5}, "r²SCAN": {"overlap_of_the_atoms'_spins": 0.98, "shells_with_the_same_sign_of_a": "8 of 8", "same_strongest_shell": true, "mean_change_in_the_largest_principal_value_percent": 11}, "PBEsol": {"overlap_of_the_atoms'_spins": 0.89, "shells_with_the_same_sign_of_a": "8 of 8", "same_strongest_shell": true, "mean_change_in_the_largest_principal_value_percent": 16}}, "host_crystal": {"space_group": "P6_3mc", "primitive_cell_Å": ["3.0779 0.0000 0.0000", "-1.5390 2.6655 0.0000", "0.0000 0.0000 10.0772"], "supercell_matrix": [[0, 4, 0], [2, -1, -1], [-5, -2, 0]], "nearest_image_Å": 12.3}, "run_times": ["a rough start in PBEsol or PBEsol+U, an HSE06 relaxation, and the couplings in HSE06 and then in the three other methods, and in PBEsol on a mesh, in VASP (160 atoms): 3,625 s on 16 vCPUs (AMD EPYC)."]}